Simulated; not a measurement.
{"formula": "C8H13N2O5P", "space_group": "Pc", "property": "refractive index and optical absorption", "method": {"name": "r²SCAN+rVV10 by independent particles, moved to HSE06's gap, without excitons, local fields, phonons or spin–orbit coupling", "program": "dft", "known_error": "In our tests on 54 crystals with direct gaps over 1.2 eV, it missed the refractive index measured below the gap by 3% on average, while Abbe numbers were about a quarter too high, and absorption near the edge was often only half the measured."}, "notes": ["Local fields would lower the index and the absorption most for light polarised perpendicular to its chains.", "The remaining notes are on the crystal's structure and ground state.", "The gap in r²SCAN+rVV10 is typically 20 to 30% too narrow, by our tests."], "structure": {"cell": {"a": 4.38, "b": 13.688, "c": 9.273, "beta": 113.52}, "sites": [["C", "2a", 0, 0.0186, 0], ["C", "2a", 0.023, 0.3987, 0.3413], ["C", "2a", 0.0252, 0.198, 0.9799], ["C", "2a", 0.2006, 0.1058, 0.9795], ["C", "2a", 0.3347, 0.3664, 0.8025], ["C", "2a", 0.6365, 0.3146, 0.9089], ["C", "2a", 0.8306, 0.4095, 0.1678], ["C", "2a", 0.8615, 0.3351, 0.0604], ["H", "2a", 0.2305, 0.0993, 0.8682], ["H", "2a", 0.1721, 0.3168, 0.7125], ["H", "2a", 0.2027, 0.3985, 0.8686], ["H", "2a", 0.2881, 0.4115, 0.3728], ["H", "2a", 0.3218, 0.1954, 0.2919], ["H", "2a", 0.4471, 0.1085, 0.0757], ["H", "2a", 0.4048, 0.4263, 0.7435], ["H", "2a", 0.6242, 0.1895, 0.7613], ["H", "2a", 0.753, 0.017, 0.9037], ["H", "2a", 0.783, 0.1451, 0.5688], ["H", "2a", 0.9302, 0.4516, 0.4018], ["H", "2a", 0.9712, 0.0259, 0.1112], ["H", "2a", 0.997, 0.3248, 0.3792], ["P", "2a", 0.1851, 0.0982, 0.4976], ["O", "2a", 0.1861, 0.1146, 0.3369], ["O", "2a", 0.3753, 0.255, 0.2324], ["O", "2a", 0.5323, 0.1049, 0.6297], ["O", "2a", 0.634, 0.4766, 0.1109], ["O", "2a", 0.9541, 0.1746, 0.5326], ["N", "2a", 0.0984, 0.2609, 0.0984], ["N", "2a", 0.7429, 0.2303, 0.8649]], "relaxed_in": "r²SCAN+rVV10", "starting_structure": "a measured one from the Crystallography Open Database"}, "values": {"refractive_index_at_long_wavelengths": 1.66, "electronic_permittivity": 2.76, "refractive_index_at_589_nm": 1.69, "refractive_index_at_589_nm_by_polarisation": {"at 17° from a": 1.61, "at 41° from c": 1.72, "along b": 1.73}, "birefringence_at_long_wavelengths": 0.106, "birefringence_at_589_nm": 0.119, "abbe_number": 35, "onset_of_direct_absorption_at_1_per_μm_eV": 4.76, "onset_above_band_gap_eV": 0.35, "onset_of_direct_absorption_at_10_per_μm_eV": 4.91, "direct_absorption_at_589_nm_per_μm": 0, "efficiency_of_an_ideal_solar_cell_0.5_μm_thick_by_direct_absorption_percent": 0.0}, "ground_state": {"method": "r²SCAN+rVV10", "program": "dft", "energy_above_hull_meV_per_atom": 235, "magnetic_order": "none"}, "notes_on_the_results": {"notes": ["Every transition is moved up by 1.11 eV, which makes the least direct gap 4.76 eV, as in HSE06. The band gap in HSE06 is 4.41 eV, and without phonons nothing is absorbed between the two.", "The transition across r²SCAN+rVV10's least direct gap, at Γ, is weak: its Kane energy 2|p|²/m is 0.10 eV, as a mean over polarisations. The first transition at that point whose mean Kane energy is 1 eV or more lies 1.82 eV higher.", "Some polarisation reaches 1 per μm at 4.76 eV, and at 4.91 eV all of them do, a spread of 0.15 eV. The first polarisation lies at 3° from c and the last at 8° from a, 78° apart.", "Up to 12 eV, the mean ε₂, smoothed by 0.1 eV, has peaks of 2.2 at 5.1 eV, 1.7 at 5.9 eV, 1.3 at 6.9 eV and 1.3 at 7.9 eV.", "The onsets share the error of HSE06's gap. In our tests on crystals other than halides to which it gave 4 to 6 eV, HSE06 missed 14 measured band gaps by 0.4 eV on average, nearly always too narrow, and 28 edges of absorption by as much, either way.", "The remaining notes are on the crystal's structure and ground state.", "Its volume ends 5% smaller than in the measured structure from which it began. The calculation leaves out thermal and zero-point expansion."]}, "run_times": {"this_property": ["HSE06 single point with band energies (58 atoms, 12 k-points, bands at 7 k-points): 36 s on 16 vCPUs (AMD EPYC).", "r²SCAN+rVV10 single point with independent-particle optics (58 atoms, 32 k-points, 221 bands, k·p interpolation between the k-points): 58 s on 16 vCPUs (AMD EPYC).", "r²SCAN+rVV10 single point with independent-particle optics (58 atoms, 32 k-points, 1 k-point for the optics, 85 empty bands): 34 s on 16 vCPUs (AMD EPYC).", "Together these used 34 vCPU-minutes."]}}